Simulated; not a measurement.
{"formula": "La2Pt3P", "space_group": "Fmmm", "property": "relaxed structure and formation energy", "method": {"name": "r²SCAN", "program": "our DFT code", "known_error": "On alloys and other crystals with few anions or none in our tests, it missed measured formation enthalpies by 0.05 eV per atom and volumes by 1.5% on average. Its competing phases and elements may have used any of our builds. Put on one zero, their energies agreed within 0.13 meV per atom in nine of ten, but about one magnetic run in fifty ended in another state."}, "notes": ["A learned potential took the relaxation's first steps, and DFT finished it. No distortion of lower symmetry was looked for, except any that an order of spins or orbitals brings, so the crystal may be unstable against one.", "The values with spin–orbit coupling rest on a further run, with no atom moved. All the others leave it out. In our tests on six compounds, our DFT code and VASP differed by 0.01 eV per atom on average in the coupling's effect on the formation energy.", "The hull is built from a list of measured and predicted phases of these elements, in the same method. Most of those were relaxed by a learned potential and then loosely by DFT, which in a few left the potential's cell as it was.", "In our tests the cohesive energies of 22 transition metals missed by 0.4 eV per atom on average, and a compound carries its elements' errors in proportion.", "The states at the Fermi level are averaged over about 0.1 eV.", "A label such as La1 counts that element's sites, in the structure's order.", "The formation energy is relative to double hcp La, fcc Pt and black P (measured enthalpies usually start from red P or else from white P, which lies higher).", "Our list of phases has no other structure of this formula, so none was compared."], "values": {"formation_energy_eV_per_atom": -1.333, "energy_above_hull_meV_per_atom": 27, "cohesive_energy_eV_per_atom": 6.05, "band_gap_eV": 0.0, "states_at_fermi_level_per_eV_per_atom": 0.39, "unenhanced_sommerfeld_coefficient_mJ_per_K2_per_mol_of_atoms": 0.93, "density_g_per_cm3": 11.2, "volume_Å3_per_atom": 22.1, "magnetic_order": "none", "formation_energy_with_spin_orbit_eV_per_atom": -1.308, "band_gap_with_spin_orbit_eV": 0.0, "states_at_fermi_level_with_spin_orbit_per_eV_per_atom": 0.28, "dimensions_of_bonding": 3, "is_polar": false, "nearest_neighbours_Å": {"Pt–P": 2.36, "La–Pt": 3.17}, "neighbours": {"La1": "8 Pt (4 at 3.17 and 4 at 3.18 Å) and 4 P at 3.23 Å", "La2": "10 Pt (4 at 3.23, 4 at 3.28 and 2 at 3.29 Å), 2 P at 3.28 Å and 1 La at 3.89 Å", "Pt1": "1 P at 2.38 Å, 2 Pt at 2.65 Å and 6 La (4 at 3.17 and 2 at 3.29 Å)", "Pt2": "1 P at 2.36 Å, 2 Pt at 2.64 and 2.65 Å and 6 La (2 at 3.18, 2 at 3.23 and 2 at 3.28 Å)", "P": "3 Pt (2 at 2.36 and 1 at 2.38 Å) and 6 La (4 at 3.23 and 2 at 3.28 Å)"}, "lowest_mixture_of_other_formulas": [{"formula": "LaPtP", "space_group": "P6_3/mmc", "share_of_atoms": 0.5, "formation_energy_eV_per_atom": -1.553, "structure_is_from": "the Materials Project"}, {"formula": "La7Pt16", "space_group": "I-42m", "share_of_atoms": 0.383, "formation_energy_eV_per_atom": -1.148, "structure_is_by_analogy": true}, {"formula": "La3Pt4", "space_group": "R-3", "share_of_atoms": 0.117, "formation_energy_eV_per_atom": -1.23, "structure_is_from": "the Materials Project"}], "energy_above_that_mixture_meV_per_atom": 27}, "structure": {"cell": {"a": 8.139, "b": 8.664, "c": 15.043}, "sites": [["La", "8f", 0.25, 0.25, 0.25], ["La", "8g", 0.2391, 0, 0], ["Pt", "8i", 0, 0, 0.1763], ["Pt", "16m", 0, 0.2357, 0.4123], ["P", "8i", 0, 0, 0.3342]], "relaxed_in": "r²SCAN", "before_relaxation": {"source": "a calculated one from the Alexandria database", "space_group": "Fmmm", "cell": {"a": 8.093, "b": 8.7, "c": 15.17}, "sites": [["La", "8f", 0.25, 0.25, 0.25], ["La", "8g", 0.2401, 0, 0], ["Pt", "8i", 0, 0, 0.1771], ["Pt", "16m", 0, 0.2357, 0.4124], ["P", "8i", 0, 0, 0.3343]]}}, "notes_on_the_results": {"notes": ["Through its 4 P, La1 shares edges with 4 La, and corners with 12 La (La–P–La 84 to 135°). Through its 2 P, La2 shares an edge with 1 La, and corners with 8 La (La–P–La 84 to 135°). That count leaves out Pt.", "The relaxed crystal is itself among the listed phases, one from Alexandria.", "No lower state came from starting with parallel spins."]}, "run_times": {"relaxation_and_ground_state": ["The learned potential PET-MAD, first guess at the structure, which DFT may not use (12 atoms): 14 s on 4 vCPUs (AMD EPYC).", "Our DFT code, r²SCAN single point, 5 runs (12 atoms): from 9 s (128 k-points, light settings) to 23 s (360 k-points) on 4 vCPUs, summing to 85 s.", "Our DFT code, r²SCAN relaxation (12 atoms, 147 k-points, 5 steps): 36 s on 4 vCPUs (Intel Xeon 6975P-C).", "Our DFT code, r²SCAN single point with band energies (12 atoms, 192 k-points, bands at 160 k-points): 76 s on 4 vCPUs (Intel Xeon 6975P-C).", "Our DFT code, r²SCAN single point with density of states (12 atoms, 75 k-points, 600-point k-mesh for the density of states): 31 s on 4 vCPUs (Intel Xeon Platinum 8259CL).", "Our DFT code, r²SCAN+SOC single point with density of states (12 atoms, 75 k-points, 600-point k-mesh for the density of states): 33 s on 16 vCPUs (AMD EPYC).", "Together these used 25 vCPU-minutes."]}}